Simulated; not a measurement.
{"formula": "Co2(SO4)3", "space_group": "R-3c", "property": "Bader charges", "method": {"name": "r²SCAN+U (U = 2.3 eV on Co), with Bader's analysis of the density", "program": "our DFT code", "known_error": "In our tests on over 100 crystals, our DFT code's and VASP's mean charges of an element differed by 0.01 e in the median, and by about 0.3 e at most, in perchlorates, where our DFT code's match a calculation with all the electrons."}, "notes": ["A Bader charge is not an oxidation state: in a salt it's usually smaller, and in an alloy it also counts how the atoms share the space.", "Our own script averages the atoms' charges, and gives any maximum of the density on a bond between two like atoms of a non-metal or metalloid to those atoms.", "The remaining notes are on the crystal's structure and ground state.", "In our tests on oxides, the gap in r²SCAN with a U missed measured ones by 0.5 eV on average, and was about as often too wide as too narrow.", "r²SCAN+U can choose the wrong magnetic order, or give one to a crystal that really has none."], "structure": {"cell": {"a": 8.523, "c": 20.831}, "sites": [["Co", "12c", 0, 0, 0.1412], ["S", "18e", 0.2925, 0, 0.25], ["O", "36f", 0.009, 0.201, 0.1914], ["O", "36f", 0.0226, 0.193, 0.9167]], "relaxed_in": "r²SCAN+U (U = 2.3 eV on Co)", "starting_structure": "a calculated one from the Alexandria database"}, "values": {"mean_charges_e": {"Co": 1.91, "S": 4.15, "O": -1.36}, "mean_basin_volumes_Å3": {"Co": 7.5, "S": 3.4, "O": 15.6}}, "ground_state": {"method": "r²SCAN+U", "program": "our DFT code", "energy_above_hull_meV_per_atom": 42, "magnetic_order": "antiferromagnetic", "kind_of_order_is_decided_in_this_method": false}, "notes_on_the_results": {"notes": ["The basins leave out 3% of the cell, where the density is under 0.001 electrons per bohr³.", "The remaining notes are on the crystal's structure and ground state.", "Another structure of this formula, one built by analogy with a form of Fe₂S₃O₁₂, in space group P-1, lies 13 meV per atom below the crystal."]}, "run_times": {"this_property": ["Our DFT code, r²SCAN+U single point with Bader charges (34 atoms, 108 k-points, spin-polarised): 77 s on 16 vCPUs (AMD EPYC)."]}}